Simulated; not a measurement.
{"material": "amorphous SiO₂/largely crystalline HfO₂ with an oxide layer of 75% Gd and 25% Ge", "family": "dipole layers between amorphous silica and largely crystalline hafnia", "design": {"dopant": "Ge", "codopant": "Gd", "share": 75}, "added_cations_1e14_per_cm2": {"Gd": 5.44, "Ge": 1.81}, "method": "Learned potentials made this structure. NEP89 quenched the two films, and PET-MAD relaxed them, and then, with every mass set to 25 u, melted the middle of the stack at 5000 K, held it at 3200 K for 4.5 ps, cooled it to 1400 K in 9 ps and then to 100 K, and relaxed it. r²SCAN in VASP at 420 eV (PAW, Γ point, dipole correction) then relaxed it for up to 12 steps, towards 0.12 eV/Å. Atoms tagged 0 stayed where the potentials put them, and those tagged 2 moved as one body. A threshold shift is the vacuum step of a blank, which is the same stack with a layer of HfO₂, less this stack's. The learned potential is poor for open 4f shells, so it melted Y in place of Gd, and only the DFT relaxation tells the two apart. There Gd is trivalent, with its 4f electrons held in the core, so their levels are left out of the gap. Our DFT code has no PAW file of Eu, Gd or Yb with 4f in the core, so VASP calculated these cells. The undoped ones are our DFT code's.", "check_against_measurements": "This method missed its check: for six elements, differences between mean shifts were 0.32 V off, where 0.25 was allowed and predicting no change gives 0.44. That supports a large change's direction, and not its size. The other quantities are unchecked. Measured with Gd alone, in other stacks: about −0.35 V from a cap of unknown dose, though +0.11 V without the gate's silicon overlayer (Caraveo-Frescas et al., Applied Physics Letters, 2012). No measured shift was compared for Ge.", "limits": "There is no silicon channel, gate metal or fixed charge, and the layer was put at the interface by hand. The potentials have no explicit long-range electrostatics. PET-MAD's energies favour large dipoles more than r²SCAN's do, so it probably exaggerates differences between layers. The slab's free faces can set its gap. The melt's height is fixed by an assumed volume for each oxide, which the added thickness mostly repeats.", "note": "This is one small glass. Its step scatters from glass to glass by 0.6 to 1.2 V, depending on the layer, so only the mean of many is a prediction. A state's shares are of its weight inside VASP's PAW spheres, and another division would give other shares.", "zero_of_the_shifts": "The blank only adds HfO₂ to HfO₂, which should shift nothing, yet its vacuum step lies 0.26 ± 0.05 V from that of the stack with no layer, for an unknown cause. So the zero of these shifts is unsure by about that much, and those from the blank were mostly more negative than the measured ones.", "threshold_shift_of_all_cells_V": {"mean": -0.382, "standard_error": 0.074, "cells": 127, "mean_from_the_stack_with_no_layer": -0.122}, "r2SCAN": {"vacuum_step_hafnia_less_silica_eV": -0.831, "slab_gap_eV": 3.777, "highest_filled_state_shares": {"O": 0.92, "Si": 0.0, "Hf": 0.06, "Gd": 0.01, "Ge": 0.0}, "lowest_empty_state_shares": {"O": 0.17, "Si": 0.0, "Hf": 0.8, "Gd": 0.03, "Ge": 0.01}, "threshold_shift_V": -0.135, "largest_force_left_eV_per_angstrom": 0.197, "dopants": {"Gd": {"effective_coordination_number": 4.66, "oxygen_bond_angstrom": 2.256, "share_of_its_oxygens_on_Si": 0.54, "share_of_its_oxygens_on_Hf": 0.54}, "Ge": {"effective_coordination_number": 4.41, "oxygen_bond_angstrom": 1.799, "share_of_its_oxygens_on_Si": 0.12, "share_of_its_oxygens_on_Hf": 0.62}}, "Si_O_Si_bridges": 40, "oxygens_on_one_Si": 16, "O_O_bonds": 0}, "HSE06_on_that_structure": {"slab_gap_eV": 4.807}, "structure_from_the_learned_potentials": {"cell_angstrom": [10.5, 10.5, 29.0], "elements": "O Si Si Si O O O Si O O O O O O O Si O O Si Si O O Si O O Si O O Si O Si O Si O Si O O O Si O O O O O Si Si O O O Si O O O O Si O O Si O O O O O Si O Si O Si Si Si O O O O Hf O O O Hf Hf O Hf O Hf Hf O O Hf O O O O Hf O O O O Hf Hf O O O Hf O O Hf O O O O Hf O Hf Hf O O Hf Hf Hf O O O O O O O O O Hf O O Hf Hf Hf Hf O O O O Hf O O O O O Gd O Gd O Gd O Ge O Gd O O O O O Gd O Gd O Ge O", "tags": "000101011001010100111011011100010111100000010000100101010111101011000101121212111112222212121112122222221121222112121211212212111121221211222111111111111111111111111", "positions_angstrom": [[7.743, 0.365, 5.647], [9.655, 6.299, 8.266], [7.18, 1.645, 6.522], [9.95, 6.617, 10.998], [1.966, 5.513, 5.849], [3.05, 3.837, 10.014], [10.245, 7.582, 7.481], [1.666, 8.716, 10.169], [0.541, 9.857, 10.663], [6.762, 8.245, 5.453], [7.498, 1.3, 8.1], [10.446, 1.842, 11.198], [8.402, 5.485, 7.615], [4.999, 0.6, 11.238], [0.429, 5.288, 8.187], [7.966, 2.092, 15.338], [3.124, 0.401, 6.874], [3.268, 7.054, 7.611], [3.589, 0.94, 11.95], [5.858, 4.5, 13.444], [6.035, 5.844, 14.407], [9.973, 4.476, 5.896], [4.382, 7.579, 10.998], [5.6, 8.567, 10.605], [5.882, 6.712, 7.44], [1.672, 4.815, 14.027], [8.588, 9.723, 14.355], [7.336, 10.322, 10.202], [1.796, 0.036, 7.743], [5.55, 1.588, 6.323], [4.544, 6.226, 8.198], [9.994, 5.058, 11.304], [3.195, 3.532, 8.29], [9.052, 6.802, 9.66], [3.455, 3.95, 11.623], [3.534, 2.493, 12.426], [3.416, 0.155, 13.354], [1.057, 1.199, 8.638], [6.973, 10.341, 8.649], [4.412, 6.795, 5.313], [4.245, 4.676, 7.816], [9.366, 8.758, 5.461], [4.045, 2.17, 8.399], [4.417, 7.144, 12.513], [7.913, 9.271, 6.042], [8.308, 4.665, 6.218], [7.144, 5.593, 5.414], [2.264, 9.379, 8.789], [4.954, 3.681, 14.581], [2.872, 6.86, 6.034], [5.365, 10.351, 8.291], [4.457, 6.467, 9.805], [7.734, 9.245, 7.69], [0.867, 7.337, 10.491], [6.051, 6.814, 5.828], [2.462, 0.909, 10.809], [7.751, 3.126, 6.192], [6.124, 9.949, 11.217], [9.578, 2.823, 17.57], [6.151, 7.513, 16.864], [0.03, 5.021, 13.975], [1.903, 3.441, 7.278], [9.26, 7.398, 12.266], [0.908, 4.65, 6.755], [2.255, 4.688, 12.476], [7.085, 10.206, 14.17], [0.64, 10.018, 6.772], [0.274, 8.526, 6.281], [4.538, 0.976, 7.441], [0.93, 0.977, 10.292], [1.712, 7.989, 5.643], [4.957, 4.502, 12.045], [9.097, 7.562, 20.027], [2.444, 5.799, 21.866], [10.402, 2.348, 19.49], [10.417, 2.304, 21.659], [5.899, 4.957, 17.589], [2.445, 9.3, 21.868], [5.191, 2.337, 19.623], [5.179, 5.67, 19.402], [0.867, 5.589, 17.952], [10.029, 5.88, 19.588], [8.359, 5.977, 18.128], [3.911, 9.298, 23.266], [6.575, 0.555, 22.164], [7.69, 2.306, 21.866], [5.162, 5.804, 21.682], [6.575, 7.553, 22.164], [9.138, 0.62, 19.449], [5.206, 0.552, 23.638], [9.459, 2.243, 14.587], [8.021, 4.055, 23.683], [2.295, 0.292, 17.971], [5.741, 7.574, 19.894], [1.134, 4.016, 20.044], [7.688, 9.305, 21.869], [5.872, 9.498, 14.975], [3.91, 2.298, 23.266], [9.167, 2.303, 23.247], [10.46, 7.554, 23.613], [8.019, 0.556, 23.682], [10.416, 5.803, 21.659], [3.91, 5.798, 23.264], [5.162, 9.304, 21.683], [3.912, 3.96, 19.658], [0.404, 2.44, 16.057], [2.762, 7.548, 23.682], [0.812, 9.378, 17.84], [2.763, 4.048, 23.682], [5.206, 7.55, 23.639], [1.331, 0.549, 22.147], [3.495, 3.691, 16.711], [4.585, 5.328, 16.011], [1.331, 4.048, 22.144], [8.469, 8.969, 18.003], [2.762, 0.548, 23.687], [7.586, 0.362, 18.221], [9.167, 5.802, 23.246], [2.39, 4.252, 18.367], [1.494, 2.378, 18.035], [10.461, 4.05, 23.615], [8.14, 0.914, 16.436], [10.458, 0.553, 23.614], [5.206, 4.052, 23.64], [1.101, 7.527, 19.882], [5.163, 2.305, 21.683], [6.63, 2.231, 18.222], [8.772, 7.152, 15.771], [4.889, 9.449, 19.64], [3.284, 8.989, 18.624], [2.445, 2.297, 21.868], [7.746, 3.97, 18.008], [1.33, 7.55, 22.144], [9.166, 9.303, 23.246], [10.152, 9.181, 19.539], [7.69, 5.804, 21.867], [1.707, 3.278, 14.711], [9.078, 4.004, 19.658], [8.021, 7.553, 23.681], [6.575, 4.054, 22.165], [10.416, 9.303, 21.659], [3.856, 0.922, 19.233], [1.136, 0.533, 19.935], [6.32, 0.494, 20.08], [6.927, 1.365, 14.274], [9.589, 3.413, 12.49], [3.853, 0.049, 16.45], [3.216, 8.335, 13.856], [5.866, 9.79, 17.9], [8.428, 6.146, 14.032], [1.171, 8.53, 13.728], [7.891, 7.471, 17.222], [6.44, 4.142, 19.996], [1.988, 7.502, 17.665], [3.788, 7.851, 16.008], [7.454, 4.196, 13.062], [6.779, 9.766, 12.639], [3.023, 8.549, 11.026], [1.541, 0.914, 16.004], [3.55, 1.862, 15.023], [7.622, 3.54, 15.951], [10.061, 9.362, 12.882], [2.669, 5.779, 14.887], [5.047, 9.049, 16.474], [3.597, 5.993, 18.074]]}, "structure_after_r2SCAN": {"cell_angstrom": [10.5, 10.5, 29.0], "elements": "O Si Si Si O O O Si O O O O O O O Si O O Si Si O O Si O O Si O O Si O Si O Si O Si O O O Si O O O O O Si Si O O O Si O O O O Si O O Si O O O O O Si O Si O Si Si Si O O O O Hf O O O Hf Hf O Hf O Hf Hf O O Hf O O O O Hf O O O O Hf Hf O O O Hf O O Hf O O O O Hf O Hf Hf O O Hf Hf Hf O O O O O O O O O Hf O O Hf Hf Hf Hf O O O O Hf O O O O O Gd O Gd O Gd O Ge O Gd O O O O O Gd O Gd O Ge O", "tags": "000101011001010100111011011100010111100000010000100101010111101011000101121212111112222212121112122222221121222112121211212212111121221211222111111111111111111111111", "positions_angstrom": [[7.743, 0.365, 5.647], [9.655, 6.299, 8.266], [7.18, 1.645, 6.522], [10.135, 6.65, 10.989], [1.966, 5.513, 5.849], [3.084, 3.876, 9.982], [10.245, 7.582, 7.481], [1.807, 8.716, 10.195], [0.756, 9.856, 10.813], [6.762, 8.245, 5.453], [7.498, 1.3, 8.1], [10.619, 1.847, 11.152], [8.402, 5.485, 7.615], [5.196, 0.545, 11.227], [0.429, 5.288, 8.187], [8.296, 2.072, 15.196], [3.124, 0.401, 6.874], [3.268, 7.054, 7.611], [3.758, 0.972, 11.822], [6.098, 4.505, 13.236], [6.325, 5.819, 14.235], [9.973, 4.476, 5.896], [4.512, 7.559, 11.0], [5.77, 8.511, 10.642], [5.882, 6.712, 7.44], [1.931, 4.759, 14.041], [8.807, 9.641, 14.407], [7.468, 10.305, 10.145], [1.796, 0.036, 7.743], [5.55, 1.588, 6.323], [4.544, 6.226, 8.198], [10.215, 5.098, 11.286], [3.195, 3.532, 8.29], [9.149, 6.813, 9.698], [3.63, 3.992, 11.548], [3.764, 2.519, 12.29], [3.491, 0.204, 13.212], [1.057, 1.199, 8.638], [6.973, 10.341, 8.649], [4.412, 6.795, 5.313], [4.245, 4.676, 7.816], [9.366, 8.758, 5.461], [4.045, 2.17, 8.399], [4.54, 7.093, 12.499], [7.913, 9.271, 6.042], [8.308, 4.665, 6.218], [7.144, 5.593, 5.414], [2.264, 9.379, 8.789], [5.229, 3.676, 14.374], [2.872, 6.86, 6.034], [5.365, 10.351, 8.291], [4.502, 6.477, 9.791], [7.734, 9.245, 7.69], [1.038, 7.325, 10.427], [6.051, 6.814, 5.828], [2.654, 0.952, 10.66], [7.751, 3.126, 6.192], [6.33, 9.9, 11.205], [9.942, 2.802, 17.391], [6.667, 7.521, 16.606], [0.295, 4.928, 13.987], [1.903, 3.441, 7.278], [9.588, 7.443, 12.309], [0.908, 4.65, 6.755], [2.502, 4.714, 12.487], [7.352, 10.171, 14.082], [0.64, 10.018, 6.772], [0.274, 8.526, 6.281], [4.538, 0.976, 7.441], [1.078, 0.948, 10.288], [1.712, 7.989, 5.643], [5.158, 4.538, 11.86], [9.527, 7.5, 19.782], [2.918, 5.743, 21.595], [10.814, 2.312, 19.264], [10.891, 2.248, 21.388], [6.31, 4.959, 17.372], [2.919, 9.243, 21.598], [5.58, 2.279, 19.371], [5.561, 5.61, 19.168], [1.264, 5.483, 17.718], [10.48, 5.83, 19.356], [8.787, 5.92, 17.923], [4.384, 9.242, 22.995], [7.049, 0.499, 21.893], [8.164, 2.25, 21.596], [5.636, 5.748, 21.411], [7.049, 7.497, 21.894], [9.585, 0.594, 19.241], [5.679, 0.496, 23.368], [9.767, 2.142, 14.396], [8.495, 3.999, 23.412], [2.662, 0.174, 17.777], [6.129, 7.522, 19.601], [1.581, 3.95, 19.804], [8.161, 9.248, 21.598], [6.053, 9.463, 14.738], [4.384, 2.242, 22.995], [9.641, 2.247, 22.976], [10.934, 7.497, 23.343], [8.493, 0.5, 23.411], [10.89, 5.746, 21.388], [4.383, 5.742, 22.993], [5.636, 9.248, 21.412], [4.326, 3.889, 19.432], [0.707, 2.301, 15.894], [3.236, 7.492, 23.411], [1.2, 9.281, 17.623], [3.236, 3.992, 23.411], [5.68, 7.494, 23.368], [1.805, 0.492, 21.876], [3.981, 3.545, 16.583], [4.943, 5.272, 15.845], [1.804, 3.992, 21.873], [8.896, 8.976, 17.849], [3.236, 0.492, 23.416], [8.001, 0.338, 18.068], [9.641, 5.746, 22.976], [2.797, 4.174, 18.142], [1.866, 2.308, 17.794], [10.935, 3.994, 23.344], [8.562, 0.92, 16.301], [10.932, 0.497, 23.344], [5.68, 3.996, 23.369], [1.515, 7.449, 19.631], [5.637, 2.249, 21.412], [7.024, 2.2, 17.995], [9.312, 7.165, 15.654], [5.275, 9.391, 19.391], [3.699, 8.875, 18.359], [2.919, 2.241, 21.597], [8.145, 3.946, 17.849], [1.804, 7.493, 21.873], [9.64, 9.246, 22.976], [10.584, 9.112, 19.313], [8.163, 5.748, 21.596], [2.022, 3.194, 14.65], [9.511, 3.961, 19.467], [8.494, 7.497, 23.41], [7.049, 3.998, 21.894], [10.89, 9.247, 21.388], [4.275, 0.848, 18.967], [1.589, 0.465, 19.686], [6.739, 0.447, 19.833], [7.188, 1.329, 14.214], [9.736, 3.381, 12.377], [4.142, -0.156, 16.214], [3.62, 8.501, 13.877], [6.275, 9.783, 17.676], [8.745, 6.081, 13.998], [1.552, 8.361, 14.14], [8.364, 7.462, 17.076], [6.864, 4.091, 19.735], [2.339, 7.387, 17.206], [4.279, 7.638, 15.856], [7.65, 4.128, 12.845], [7.136, 9.772, 12.542], [3.192, 8.58, 11.012], [1.84, 0.78, 15.839], [3.917, 1.845, 14.928], [8.011, 3.558, 15.75], [10.502, 9.292, 13.193], [2.914, 5.645, 14.991], [5.451, 8.934, 16.328], [3.974, 5.902, 17.865]]}, "run_times": ["melt and quench of 2 cells with the learned potential PET-MAD, 64 runs (165 atoms): 3,140 to 6,475 s each on 4 vCPUs (AMD EPYC, Intel Xeon).", "r²SCAN relaxation in VASP, 128 runs (165 atoms): 1,196 to 7,557 s each on 16 vCPUs (AMD EPYC, Intel Xeon).", "HSE06 single point in VASP, 4 runs (165 atoms): 1,632 to 2,377 s each on 16 vCPUs (AMD EPYC)."]}